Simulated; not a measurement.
{"formula": "GaSe", "space_group": "P-6m2", "property": "piezoelectric response", "method": {"name": "r²SCAN+rVV10, from the Berry phases and stresses of strained cells, the Born charges and the vibrations at Γ, at 0 K, with the response to a field in r²SCAN", "program": "dft", "known_error": "In our tests of r²SCAN on three crystals like wurtzite, d₃₃ was 2 to 20% from the measured one, and a soft crystal's coefficients, or those whose electrons' and atoms' parts largely cancel, can be much further off."}, "notes": ["The coefficients are the independent ones of one domain, in Voigt's notation, with x along a and y in the plane of a and b. e is for a held strain, and d for a free crystal.", "The remaining notes are on the crystal's structure and ground state.", "The gap in r²SCAN+rVV10 is typically 20 to 30% too narrow, by our tests."], "caution": "Some of these results are doubtful; see the notes after them.", "values": {"largest_longitudinal_e_C_per_m2": 0.15, "largest_longitudinal_d_pC_per_N": 2.0, "largest_shear_d_pC_per_N": 3.9, "size_of_hydrostatic_d_pC_per_N": 0.0, "largest_longitudinal_g_mV_m_per_N": 21.1, "largest_thickness_coupling_k2_percent": 0.2, "largest_shear_thickness_coupling_k2_percent": 0.6, "largest_clamped_film_e31f_C_per_m2": 0.19, "largest_harvesting_figure_GPa": 0.4, "e_C_per_m2": {"e22": 0.15}, "d_pC_per_N": {"d22": 2.0}, "elastic_constants_GPa": {"C11": 104, "C12": 28.1, "C13": 10.3, "C33": 32.0, "C44": 9.4}}, "measured": ["Measured: C11 103 GPa (295 K, ultrasound).", "Measured: C11 105 GPa (ε, single crystal, Brillouin scattering).", "Measured: C12 32.5 GPa (Brillouin scattering by Chiang et al.).", "Measured: C12 27.5 GPa (ε, single crystal, Brillouin scattering).", "Measured: C13 12.2 GPa (ε, single crystal, Brillouin scattering).", "Measured: C13 12 GPa (295 K, ultrasound).", "Measured: C33 35.7 GPa (ε, single crystal, Brillouin scattering).", "Measured: C33 34 GPa (295 K, ultrasound).", "Measured: C33 35.1 GPa (Brillouin scattering by Chiang et al.).", "Measured: C44 10.5 GPa (ε, single crystal, Brillouin scattering).", "Measured: C44 9 GPa (295 K, ultrasound).", "Measured: C44 12.5 GPa (ε, neutron scattering)."], "structure": {"cell": {"a": 3.755, "c": 16.064}, "sites": [["Ga", "2g", 0, 0, 0.0757], ["Ga", "2h", "1/3", "2/3", 0.4243], ["Se", "2g", 0, 0, 0.3523], ["Se", "2i", "2/3", "1/3", 0.1477]], "relaxed_in": "r²SCAN+rVV10", "starting_structure": "a measured one from the Crystallography Open Database"}, "ground_state": {"method": "r²SCAN+rVV10", "program": "dft", "energy_above_hull_meV_per_atom": 0, "magnetic_order": "none"}, "notes_on_the_results": {"notes": ["The longitudinal e is largest in size along the lattice's [1 −1 0], at +0.15 C/m². Of that, +0.63 comes from the electrons with the atoms held, and −0.48 from the atoms' shifts, to which the vibration at 213 cm⁻¹ (53% Ga and 47% Se, by kinetic energy) gives −0.41.", "A plate's most nearly longitudinal thickness vibration has a coupling k² of up to 0.2%, with the plate's normal along the lattice's [1 −1 0]. Along it, the static permittivity with the cell held is 10.4, and the stiffness against stretching is 104 GPa. A shear thickness vibration's k² is up to 0.6%, with the normal along a.", "In a film that its substrate holds in the plane, the transverse coefficient e₃₁,f, which is the charge on its faces for a stretch in the plane, is up to 0.19 C/m² in size, with the film's normal along the lattice's [1 −1 0]. The harvesting figure e₃₁,f²/ε is up to 0.4 GPa, with the normal along the lattice's [1 −1 0], where the film's relative permittivity is 10.4.", "In size, the largest longitudinal d is 2.0 pC/N, along the lattice's [1 −1 0]. The largest voltage coefficient g of a plate with electrodes on its faces, which is d over the free crystal's permittivity, both along its normal, is 21.1 mV m/N, along the lattice's [1 −1 0]. The largest shear coefficient of any cut is 3.9 pC/N in size, with the field along a, and the shear in a plane that contains the field. The crystal isn't polar, so an equal pressure on all sides gives no polarisation.", "The electrons' and the atoms' parts largely cancel, so e and the figures that follow from it are rough.", "The lowest vibration at Γ, at 19 cm⁻¹, is too near zero to tell whether the crystal would distort."]}, "run_times": {"this_property": ["r²SCAN+rVV10 finite-difference Γ-point phonons with their ground state (8 atoms, 128 k-points): 60 s on 16 vCPUs (AMD EPYC).", "r²SCAN DFPT permittivity and Born charges with their ground state (8 atoms, 128 k-points, 784-point k-mesh for the field's response in a reduced basis): 3.6 min on 16 vCPUs (Intel Xeon).", "r²SCAN+rVV10 single point with Berry-phase polarisation, 5 runs (8 atoms, 162 k-points): 53 to 89 s each on 4 vCPUs (AMD EPYC), summing to 5.0 min.", "Together these used 94 vCPU-minutes."]}}